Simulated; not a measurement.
{"formula": "Na2B2Se7", "space_group": "C2/c", "property": "electronic permittivity and Born charges", "method": {"name": "HSE06 perturbation theory, with the ions held, on the structure from r²SCAN", "program": "dft", "known_error": "In our tests of HSE06 on 19 crystals without moments, the electronic permittivity was typically 2% from the measured one, and at worst 35% too low."}, "notes": ["The indices and the reflectance, at normal incidence, hold well below the gap and above the vibrations, and the polarisability is by Clausius and Mossotti's relation. A single permittivity is a mean over directions, and the single index and the reflectance follow from the mean electronic permittivity. The principal indices are listed lowest first, and the birefringence is their spread.", "Tensors have x along a and y in the plane of a and b, and a Born tensor is that of the atom at its site's listed position, with a row for each direction of the field. An element's sites are numbered in the structure's order.", "The structure's stability wasn't tested in HSE06.", "The remaining notes are on the crystal's structure and ground state.", "The gap in r²SCAN is typically 20 to 30% too narrow, by our tests."], "caution": "Some of these results are doubtful; see the notes after them.", "values": {"electronic_permittivity": 5.25, "refractive_index": 2.29, "principal_refractive_indices": [2.044, 2.163, 2.627], "birefringence": 0.583, "reflectance_below_the_gap": 0.154, "electronic_polarisability_Å3_per_formula_unit": 37.0, "electronic_permittivity_tensor": [[5.64, 0, 1.1], [0, 4.18, 0], [1.1, 0, 5.94]], "born_charges_e": [{"site": "Na", "mean": 1.37, "tensor": [[1.24, -0.05, 0.01], [-0.09, 1.42, -0.09], [-0.07, 0.08, 1.45]]}, {"site": "B", "mean": 0.99, "tensor": [[1.09, 0.16, 0.21], [0.06, 0.57, 0.33], [-0.06, 0.28, 1.3]]}, {"site": "Se1", "mean": -1.39, "tensor": [[-1.04, 0, -1.15], [0, -0.67, 0], [-0.63, 0, -2.45]]}, {"site": "Se2", "mean": -0.55, "tensor": [[-0.33, 0.09, -0.05], [0.02, -0.63, 0.03], [0.06, -0.09, -0.71]]}, {"site": "Se3", "mean": -0.36, "tensor": [[-0.87, -0.3, 0.67], [-0.13, -0.46, -0.39], [0.39, -0.7, 0.24]]}, {"site": "Se4", "mean": -0.75, "tensor": [[-0.62, -0.22, -0.26], [-0.13, -0.57, -0.26], [-0.02, 0.1, -1.06]]}]}, "structure": {"cell": {"a": 14.981, "b": 6.766, "c": 11.95, "beta": 119.25}, "sites": [["Na", "8f", 0.1081, 0.2193, 0.0402], ["B", "8f", 0.1175, 0.2824, 0.3501], ["Se", "4e", 0, 0.4795, 0.25], ["Se", "8f", 0.0868, 0.003, 0.2753], ["Se", "8f", 0.1227, 0.3172, 0.5224], ["Se", "8f", 0.2378, 0.3886, 0.3323]], "relaxed_in": "r²SCAN", "starting_structure": "a measured one from the Crystallography Open Database"}, "ground_state": {"method": "r²SCAN", "program": "dft", "energy_above_hull_meV_per_atom": 0, "magnetic_order": "none"}, "notes_on_the_results": {"notes": ["Those differ slightly, which adds to the error of any difference between the runs, and can by itself fail a check.", "The field's k-mesh was a little too coarse. So HSE06's response is corrected by two thirds of the change that r²SCAN shows from that mesh to a converged one, since HSE06's electronic permittivity changed by about that share in our tests. Uncorrected, the mean electronic permittivity is 5.13."]}, "run_times": {"this_property": ["HSE06 single point (22 atoms, 12 k-points): 24 s on 16 vCPUs (Intel Xeon).", "HSE06 DFPT permittivity and Born charges with their ground state (22 atoms, 12 k-points): 31 min on 32 vCPUs (Intel Xeon).", "r²SCAN DFPT permittivity and Born charges with their ground state (22 atoms, 12 k-points): 5.2 min on 16 vCPUs (Intel Xeon).", "r²SCAN DFPT permittivity and Born charges with their ground state (22 atoms, 30 k-points, further k-points of its own for the field's response): 8 s on one H100 GPU.", "Together these used 18 vCPU-hours and 8 s of an H100."]}}